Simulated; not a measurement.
{"formula": "ScNb4Te8", "space_group": "P6_3/mmc", "property": "relaxed structure and formation energy", "method": {"name": "r²SCAN+rVV10", "program": "dft"}, "notes": ["A learned potential took the relaxation's first steps, and DFT finished it. No distortion of lower symmetry was looked for, except any that an order of spins or orbitals brings, so the crystal may be unstable against one.", "The values with spin–orbit coupling rest on a further run, with no atom moved. All the others leave it out.", "The hull is built from a list of measured and predicted phases of these elements, in the same method. Most of those were relaxed by a learned potential and then loosely by DFT, which in a few left the potential's cell as it was.", "In our tests the cohesive energies of 22 transition metals missed by 0.4 eV per atom on average, and a compound carries its elements' errors in proportion.", "The states at the Fermi level are averaged over about 0.1 eV.", "A label such as Nb1 counts that element's sites, in the structure's order.", "Our list of phases has no other structure of this formula, so none was compared."], "structure": {"cell": {"a": 7.471, "c": 14.268}, "sites": [["Sc", "2a", 0, 0, 0], ["Nb", "2b", 0, 0, 0.25], ["Nb", "6h", 0.4882, 0.9764, 0.25], ["Te", "4f", "1/3", "2/3", 0.1159], ["Te", "12k", 0.1703, 0.3406, 0.6271]], "relaxed_in": "r²SCAN+rVV10", "before_relaxation": {"source": "a guess, made by putting other elements into another crystal's structure, and relaxing or resizing it with learned potentials", "space_group": "P6_3/mmc", "cell": {"a": 7.54, "c": 14.409}, "sites": [["Sc", "2a", 0, 0, 0], ["Nb", "2b", 0, 0, 0.25], ["Nb", "6h", 0.487, 0.974, 0.25], ["Te", "4f", "1/3", "2/3", 0.1172], ["Te", "12k", 0.1698, 0.3396, 0.6288]]}}, "values": {"formation_energy_eV_per_atom": -0.729, "energy_above_hull_meV_per_atom": 0, "cohesive_energy_eV_per_atom": 4.68, "band_gap_eV": 0.0, "states_at_fermi_level_per_eV_per_atom": 0.41, "unenhanced_sommerfeld_coefficient_mJ_per_K2_per_mol_of_atoms": 0.96, "density_g_per_cm3": 6.92, "volume_Å3_per_atom": 26.52, "magnetic_order": "none", "formation_energy_with_spin_orbit_eV_per_atom": -0.721, "band_gap_with_spin_orbit_eV": 0.0, "states_at_fermi_level_with_spin_orbit_per_eV_per_atom": 0.4, "dimensions_of_bonding": 3, "is_polar": false, "nearest_neighbours_Å": {"Nb–Te": 2.77, "Sc–Te": 2.85}, "neighbours": {"Sc": "6 Te at 2.85 Å and 2 Nb at 3.57 Å [ScTe₆ octahedron, angles 84 to 96°]", "Nb1": "6 Te at 2.82 Å and 2 Sc at 3.57 Å [NbTe₆ trigonal prism]", "Nb2": "6 Te (2 at 2.77 and 4 at 2.83 Å) and 2 Nb at 3.47 Å [NbTe₆ trigonal prism]", "Te1": "3 Nb at 2.77 Å", "Te2": "3 Nb (1 at 2.82 and 2 at 2.83 Å) and 1 Sc at 2.85 Å"}, "lowest_mixture_of_other_formulas": [{"formula": "Nb3Te4", "space_group": "P6_3/m", "share_of_atoms": 0.404, "formation_energy_eV_per_atom": -0.561, "structure_is_from": "the Materials Project"}, {"formula": "NbTe2", "space_group": "C2/m", "share_of_atoms": 0.404, "formation_energy_eV_per_atom": -0.547, "structure_is_from": "the Materials Project"}, {"formula": "Sc2Te3", "space_group": "Fddd", "share_of_atoms": 0.192, "formation_energy_eV_per_atom": -1.442, "structure_is_from": "the Materials Project"}], "energy_above_that_mixture_meV_per_atom": -4}, "notes_on_the_results": {"notes": ["Through its 6 Te, Sc shares faces with 2 Nb, and corners with 12 Nb. Through its 6 Te, Nb1 shares faces with 2 Sc, and edges with 6 Nb. Through its 6 Te, Nb2 shares edges with 6 Nb, and corners with 4 Sc.", "The formation energy is relative to hcp Sc (ferromagnetic in r²SCAN+rVV10, unlike the real metal; the moments lower that metal by about 40 meV per Sc atom), bcc Nb and trigonal Te.", "The relaxed crystal is itself among the listed phases, one built by analogy with a form of TiNb₄S₈.", "No lower state came from starting with parallel or opposed spins. The first, coarse run had moments, which died in the relaxation."], "on_the_method": {"known_error": "On compounds with a large volume per atom in our tests, it missed measured formation enthalpies by 0.06 eV per atom and volumes by 1.7% on average. Its competing phases and elements may have used any of our builds. Put on one zero, their energies agreed within 0.13 meV per atom in nine of ten, but about one magnetic run in fifty ended in another state."}}, "run_times": {"relaxation_and_ground_state": ["The learned potential PET-MAD, first guess at the structure, which DFT may not use (26 atoms): 12 s on 4 vCPUs (AMD EPYC).", "r²SCAN+rVV10 single point (26 atoms, 18 k-points, spin-polarised): 64 s on 4 vCPUs (Intel Xeon).", "r²SCAN+rVV10 single point, 12 runs: from 12 s (26 atoms, 108 k-points, light settings) to 2.0 min (26 atoms, 81 k-points, spin-polarised, light settings) on 16 vCPUs, summing to 11 min.", "r²SCAN+rVV10 relaxation, 2 runs (26 atoms, 75 k-points, spin-polarised, 6 steps): 69 to 77 s each on 16 vCPUs (Intel Xeon).", "r²SCAN+rVV10 single point with band energies (26 atoms, 81 k-points, bands at 56 k-points): 49 s on 16 vCPUs (Intel Xeon).", "r²SCAN+rVV10 single point with density of states (26 atoms, 32 k-points, 256-point k-mesh for the density of states): 31 s on 16 vCPUs (Intel Xeon).", "r²SCAN+rVV10+SOC single point with density of states (26 atoms, 32 k-points, 256-point k-mesh for the density of states): 71 s on 16 vCPUs (Intel Xeon).", "Together these used 4.2 vCPU-hours."]}}